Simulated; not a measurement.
{"property": "migration barrier of a dopant or an impurity", "host": "SiGe", "host_structure": "ordered zinc-blende", "guest": "Cr", "defect": "interstitial Cr", "charge": 1, "unpaired_electrons": 5, "choice_of_charge": "A rough first look in r²SCAN tried the charges +2, +1 and 0, and set aside 0, for which it had no lowest form that held its carriers. This one was taken as the lowest of the rest over part of the gap. It needn't be the stable one at a given Fermi level.", "definition": "The highest point of the lowest path that was found on which the guest can travel without end in at least one direction, counted from the defect's lowest form (a form is a relaxed local minimum), at a fixed charge and spin. As for diffusion in equilibrium, the path needn't pass through that form, though a guest that starts there has to get out of it first. The guest may take a host atom's site while that atom stays beside it (within 3.3 Å for the lowest form, unless the path has a lower one, and about 4.7 Å on the way, or 0.3 Å more in the larger cell). It leaves out the energy to form the defect, and any trapping at others.", "method": "Plane-wave PAW DFT in our DFT code, on the host's r²SCAN lattice, with the supercell fixed and all atoms free. Forms were relaxed from many starts and joined by climbing-image elastic bands, in r²SCAN at 420 eV, in 64 sites with 2×2×2 k-points. The search then went on from its low forms and hops in 216 sites with one mean-value k-point. In all it took 123 relaxations and 46 bands in r²SCAN. r²SCAN's barrier is from single points on the deciding structures, at 520 eV with 2×2×2 k-points. HSE06's adds to each of those the change from r²SCAN to HSE06 in the 64-site cell, where both relaxed the forms and the bands. HSE06 had no search of its own. The number of unpaired electrons was held, and a path on which it changes could be lower. A charged cell has a uniform background, and no correction, which would nearly cancel in a barrier. There is no zero-point, thermal, spin–orbit or added dispersion term.", "known_errors": "Against measured barriers of interstitials, r²SCAN missed 13 in covalent semiconductors, mostly silicon, by 0.11 eV on average (at worst 0.75 too low); 5 of H, Li and He in TiO₂, SnO₂ and In₂O₃ by 0.42 eV on average (at worst 1.15 too low); and 10 loosely measured ones, most in nitrides, by 0.43 eV on average (at worst 1.15 too low). HSE06 did about as well. None was of a halogen or in HfO₂, ZrO₂ or Al₂O₃, and a measured barrier can include trapping or be along a harder direction. The search can miss a lower form or path. A second one, with other random starts and twice the effort, moved 3 of 97 barriers by over 0.1 eV. VASP, on the same structures, came within 0.02 eV of 18 r²SCAN barriers of closed-shell defects in hosts with a gap, on average, and 0.11 at worst.", "migration_barrier_eV": {"r2SCAN": 0.62, "HSE06": 0.65}, "r2SCAN_barrier_is_for_travel": "in all three dimensions", "directions": {"about": "These are r²SCAN's as relaxed, and those by extent count from form A. Directions and planes are in the conventional cell, and stand for their equivalents, which together may span more dimensions than one path does. All but the lowest had a lighter search, and so are upper bounds.", "r2SCAN_barriers_by_extent_of_travel_eV": {"in all three dimensions": 0.63}}, "path": {"about": "Structures and energies here are r²SCAN's as relaxed, before the final single points, and energies count from form A. A letter stands for all of a form's copies by symmetry, and a hop may be taken either way. Up to five of the lowest forms are listed, with those on the path. Other atoms than those named may lie well off their sites.", "forms": {"A": {"r2SCAN_energy_eV": 0.0, "is": "Cr between the sites. Nearest to the guest are 4 Si at 2.50 to 2.51 Å and 6 Ge at 2.81 to 2.82 Å."}, "B": {"r2SCAN_energy_eV": 0.09, "is": "Cr between the sites. Nearest to the guest are 4 Ge at 2.53 Å and 6 Si at 2.79 to 2.80 Å."}}, "hops": [{"hop": 1, "between": ["A", "B"], "largest_moves": "Cr by 2.4 Å", "r2SCAN_energies_along_it_eV": [0.0, 0.28, 0.63, 0.48, 0.19, 0.09], "is_the_highest": true}], "a_sequence_of_hops_that_repeats": [1, 1], "at_the_highest_saddle": "Nearest to the guest are 3 Si at 2.44 to 2.45 Å and 3 Ge at 2.47 to 2.48 Å."}, "other_spins_with_energies_over_this_lowest_form": [{"unpaired_electrons": 3, "lowest_form_eV": {"r2SCAN_in_the_smaller_cell": 0.81}, "top_of_its_path_eV": {"r2SCAN_in_the_smaller_cell": 1.18}}, {"unpaired_electrons": 1, "lowest_form_eV": {"r2SCAN_in_the_smaller_cell": 0.94}, "top_of_its_path_eV": {"r2SCAN_in_the_smaller_cell": 1.8}}], "r2SCAN_as_relaxed_by_sites_in_the_supercell_eV": {"64": 0.64, "216": 0.63, "64, for the larger cell's form and saddle": 0.64}, "structures": {"about": "The cells are the host's r²SCAN ones. The atoms are those within 4.5 Å of the guest, in Å from it, as r²SCAN relaxed them. The saddle needn't lie beside the lowest form.", "space_group": "F-43m (216)", "conventional_cell_ang": [[5.545, 0.0, 0.0], [0.0, 5.545, 0.0], [0.0, 0.0, 5.545]], "supercell_ang": [[0.0, 0.0, 16.635], [16.635, 0.0, 0.0], [0.0, 16.635, 0.0]], "lowest_form": ["Cr 0.00 0.00 0.00", "Si 1.44 1.45 1.45", "Si 1.44 -1.45 -1.45", "Si -1.45 1.44 -1.45", "Si -1.46 -1.45 1.44", "Ge 2.81 0.00 0.00", "Ge -0.01 0.00 2.81", "Ge -0.01 2.81 0.00", "Ge -0.01 0.00 -2.81", "Ge -0.01 -2.81 0.00", "Ge -2.82 0.00 0.00"], "highest_saddle": ["Cr 0.00 0.00 0.00", "Si -0.73 0.73 -2.21", "Si 2.21 0.73 0.73", "Si -0.73 -2.22 0.73", "Ge -2.23 -0.77 -0.76", "Ge 0.76 -0.77 2.23", "Ge 0.77 2.23 -0.77", "Ge -2.04 2.04 2.04", "Si 2.07 -2.07 -2.07", "Si -0.68 3.49 0.68", "Si -3.49 0.68 0.68", "Si -0.68 0.68 3.49", "Ge 0.70 -3.51 -0.70", "Ge 0.70 -0.70 -3.51", "Ge 3.51 -0.70 -0.70"]}, "warnings_in_any_run_including_those_set_aside": {"cutoff_below_recommended": "The cutoff of 420 eV is below the recommended 500 eV.", "changed_orbitals": "An atom's p, d or f electrons moved to other orbitals or atoms between two SCF runs.", "neb_end_point": "The last end point is at least 0.370 eV higher than another geometry on the same side of the energy maximum, so the barrier from this end point is underestimated.", "neb_electronic_states": "The barrier may be based on energies from two different electronic states.", "changed_spin": "The magnetic moment of an atom or the cell changed by 1.4 Bohr magnetons between two SCF runs."}, "run_times": ["a first look at one charge, with several r²SCAN relaxations side by side, in our DFT code (65 atoms): 1,702 s on 16 vCPUs (AMD EPYC).", "a stretch of the search, which is many r²SCAN relaxations and elastic bands, in our DFT code, 15 runs (65 atoms): 548 to 10,040 s each on 16 vCPUs (AMD EPYC, Intel Xeon).", "r²SCAN single point, in our DFT code, 9 runs (65 atoms): 52 to 326 s each on 16 vCPUs (AMD EPYC, Intel Xeon).", "a stretch of the search, which is many r²SCAN relaxations and elastic bands, in our DFT code (217 atoms): 1,887 s on 32 vCPUs (AMD EPYC).", "r²SCAN single point, at the higher cutoff and on the finer mesh, in our DFT code, 3 runs (217 atoms): 591 to 762 s each on 16 vCPUs (AMD EPYC).", "relaxations in r²SCAN and then in HSE06, in our DFT code, 2 runs (65 atoms): 403 to 419 s each on 16 vCPUs (AMD EPYC).", "elastic bands in r²SCAN and then in HSE06, with their ends' relaxations, in our DFT code (65 atoms): 764 s on 32 vCPUs (AMD EPYC).", "HSE06 single point, in our DFT code (65 atoms): 286 s on 16 vCPUs (AMD EPYC)."]}